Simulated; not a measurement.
{"property": "binding energies and charge levels of a defect pair", "host": "zircon, ZrSiO₄", "formula": "ZrSiO4", "space_group": "I4_1/amd", "defect": "F on a site of O next to La on a site of Zr", "symbol": "F_O–La_Zr", "method": "The defects' values and the gaps are calculated by DFT, and not measured. The main ones are the hybrid HSE06's, with PBE0's and r²SCAN's beside them where those were obtained. The program is the DFT code, a plane-wave PAW code, at 420 eV, with one mean-value k-point in each supercell. In every functional the cell is held at r²SCAN's lattice, and the host's sites and the distances between them are r²SCAN's. At each charge r²SCAN relaxed many starts in the small cell (sites, bonds made or broken, spins and random moves), and the best of those in the main cell. HSE06 then relaxed the best few at the charges that might be stable, with further starts where a carrier might settle on one atom. PBE0, whose gap is wider, relaxed HSE06's lowest states again. Charged cells have Kumagai and Oba's correction (Phys. Rev. B 89, 195205), by our own code, with the static permittivity. Band edges are the perfect crystal's in the same functional, a hybrid's from a coarse mesh plus r²SCAN's change to a fine one, and they aren't shifted to the measured gap. As a check of the size, r²SCAN's lowest structures were relaxed again in the large cell. There is no spin–orbit coupling, dispersion term or vibrational energy. Each run's spin is collinear and fixed. Open shells with no net spin were tried only on dangling bonds in a covalent crystal, or where some moments had turned over by themselves. Holes on separate anions were mostly tried only with parallel spins, so their net spin is undecided.", "known_error": "Against 60 measured levels of pairs, most of them in Si and none a deep one in an oxide, this method's HSE06 missed by 0.09 eV on average and by at most 0.42, so close levels or spins may be in the wrong order, and 14 of the 60 came out metastable or at or beyond a band's edge. Against 18 measured binding energies HSE06 missed by 0.21 eV on average and by at most 0.74, nearly always binding too strongly. Other functionals' values weren't checked against measurements. Levels in wide-gap oxides and nitrides are probably less sure, since they move with the share of exact exchange. The large cell moved about 95% of r²SCAN's levels and bindings by 0.09 eV or less, though it tends to move a layered host's further. Searching 61 defects again, with three times the random moves, found a lower state in HSE06 for 5 of them, by 0.2 to 0.5 eV, and at 7 of 183 stable charges.", "definitions": "The two parts are nearest neighbours of their kinds of site, except where an atom has left its site and joins them, and an interstitial lies beside its partner or on an atom beside it. A binding energy is the separate parts' energy less the pair's, so it's positive where they attract. At a fixed charge the parts share it in the cheapest way that their counted states allow, which may leave a hole (h⁺) or an electron (e⁻) to the crystal. At a given Fermi level each has its own stable charge, and electrons come and go at that level. A neutral defect is the lowest of its neutral state and its charged ones with their carriers given to the crystal, at the band's edge or self-trapped. Each charge has the lowest sites, shape and spin that were found for it, so a level may join states on unlike sites. Levels are thermodynamic. Stable charges, structures and unlabelled values are HSE06's. A level at or just beyond an edge is of a localised state, and may lie inside the real gap, above all where HSE06's is too narrow. Another functional's values are for the same charges, from its own valence band, and may lie outside its own gap. They're left out where no such state was obtained in it, or its lowest isn't counted. A state isn't counted if a carrier has over 30% of its weight spread on the far half of the atoms, so shallow, hydrogen-like levels are missing, and such a donor or acceptor shows as charged across the gap. Nor is one in which the host breaks down at an extreme charge, by joining its anions with more holes than the parts bring or by further atoms leaving their sites, though most that have a milder charge's shape do count, as do most pairs with v_O at +2. Such states weren't searched in full. A state's energy is its cell's less the perfect cell's, with its electrons exchanged at the valence band's top and no reservoir for its atoms. Its nearest atoms are in Å from its middle. An atom's moment is the spin in its share of the cell, which can be a neighbour's dangling bond's. A small v is a vacancy.", "notes_with_values_in_HSE06_unless_they_name_another_method": ["Some of these results are doubtful; see the notes after them."], "band_gap_eV": {"HSE06": 6.45, "PBE0": 7.23, "r2SCAN": 5.24}, "binding_energies": {"at_fixed_charge": [{"reaction": "F_O(+1) + La_Zr(0) → F_O–La_Zr(+1)", "binding_eV": {"HSE06": 0.35, "PBE0": 0.35}}, {"reaction": "F_O(+1) + La_Zr(-1) → F_O–La_Zr(0)", "binding_eV": {"HSE06": 0.59, "PBE0": 0.59, "r2SCAN": 0.6, "r2SCAN_in_the_large_cell": 0.6}}, {"reaction": "F_O(-1) + La_Zr(-1) → F_O–La_Zr(-2)", "binding_eV": {"HSE06": 0.02, "PBE0": 0.02, "r2SCAN": 0.04, "r2SCAN_in_the_large_cell": 0.08}}], "by_fermi_level_in_HSE06": [{"fermi_level": "the valence band's top", "reaction": "F_O(+1) + La_Zr(+1) + e⁻ → F_O–La_Zr(+1)", "binding_eV": {"HSE06": 0.2}}, {"fermi_level": "mid-gap", "reaction": "F_O(+1) + La_Zr(-1) → F_O–La_Zr(0)", "binding_eV": {"HSE06": 0.59}}, {"fermi_level": "the host's own trapped electron's", "reaction": "F_O(-1) + La_Zr(-1) → F_O–La_Zr(-2)", "binding_eV": {"HSE06": 0.02}}], "between_neutral_defects_in_HSE06": {"binding_eV": {"HSE06": 5.88}, "with_their_carriers_in_the_crystal": []}, "further_apart_in_r2SCAN": {"charge": 0, "about": "Some pairings beyond nearest neighbours, on the nearest pair's kinds of site, each relaxed once at its spin, with no search. A negative energy means that it's bound more strongly.", "pairings": [{"sites_apart_Å": 4.06, "energy_above_the_nearest_pair_eV": {"r2SCAN": 0.39}}, {"sites_apart_Å": 4.25, "energy_above_the_nearest_pair_eV": {"r2SCAN": 0.31}}, {"sites_apart_Å": 4.37, "energy_above_the_nearest_pair_eV": {"r2SCAN": 0.38}}, {"sites_apart_Å": 4.55, "energy_above_the_nearest_pair_eV": {"r2SCAN": 0.17}}, {"sites_apart_Å": 4.91, "energy_above_the_nearest_pair_eV": {"r2SCAN": 0.32}}]}}, "stable_charges_in_HSE06": [1, 0, -2], "charge_transition_levels": [{"transition": "(+1/0)", "above_valence_band_eV": {"HSE06": 0.24, "PBE0": 0.62}, "below_conduction_band_in_HSE06_eV": 6.21}, {"transition": "(0/-2)", "above_valence_band_eV": {"HSE06": 5.7, "PBE0": 6.1, "r2SCAN": 4.89, "r2SCAN_in_the_large_cell": 4.87}, "below_conduction_band_in_HSE06_eV": 0.75}], "levels_of_metastable_charges_between": [{"transition": "(0/-1)", "above_valence_band_eV": {"HSE06": 6.05, "r2SCAN": 5.29}, "below_conduction_band_in_HSE06_eV": 0.4}, {"transition": "(-1/-2)", "above_valence_band_eV": {"HSE06": 5.34, "r2SCAN": 4.49}, "below_conduction_band_in_HSE06_eV": 1.11}], "parts_alone": {"F_O": {"stable_charges_in_HSE06": [1, -1], "charge_transition_levels": [{"transition": "(+1/-1)", "above_valence_band_eV": {"HSE06": 5.41, "PBE0": 5.81, "r2SCAN": 4.61, "r2SCAN_in_the_large_cell": 4.61}, "below_conduction_band_in_HSE06_eV": 1.04}], "levels_of_metastable_charges_between": [{"transition": "(+1/0)", "above_valence_band_eV": {"HSE06": 5.78, "PBE0": 6.17, "r2SCAN": 4.99, "r2SCAN_in_the_large_cell": 4.99}, "below_conduction_band_in_HSE06_eV": 0.68}, {"transition": "(0/-1)", "above_valence_band_eV": {"HSE06": 5.05, "PBE0": 5.45, "r2SCAN": 4.23, "r2SCAN_in_the_large_cell": 4.23}, "below_conduction_band_in_HSE06_eV": 1.4}]}, "La_Zr": {"stable_charges_in_HSE06": [1, 0, -1], "charge_transition_levels": [{"transition": "(+1/0)", "above_valence_band_eV": {"HSE06": 0.15, "PBE0": 0.52, "r2SCAN": -0.11}, "below_conduction_band_in_HSE06_eV": 6.31}, {"transition": "(0/-1)", "above_valence_band_eV": {"HSE06": 0.48, "PBE0": 0.86, "r2SCAN": 0.1}, "below_conduction_band_in_HSE06_eV": 5.97}]}}, "states": [{"method": "HSE06", "charge": 2, "stable_for_fermi_levels_eV": null, "net_spin_μB": 2, "structure": "One F lies on a 3-fold site of O, with 1 Si at 1.65 Å, 1 La at 2.41 Å and 1 Zr at 2.50 Å. One La lies on an 8-fold site of Zr, with 7 O at 2.25 to 2.56 Å and 1 F at 2.41 Å. Those two atoms are 2.41 Å apart. Its largest moments, in μB, are 0.55 on O, 0.46 on O, 0.44 on O and 0.35 on O.", "energy_eV": {"HSE06": -2308.162}, "of_which_Kumagai_Oba_correction_eV": 0.519}, {"method": "HSE06", "charge": 1, "stable_for_fermi_levels_eV": [0.0, 0.24], "net_spin_μB": 1, "structure": "One F lies on a 3-fold site of O, with 1 Si at 1.65 Å, 1 La at 2.41 Å and 1 Zr at 2.48 Å. One La lies on an 8-fold site of Zr, with 7 O at 2.25 to 2.47 Å and 1 F at 2.41 Å. Those two atoms are 2.41 Å apart. Its largest moments, in μB, are 0.55 on O and 0.34 on O.", "energy_eV": {"HSE06": -2308.261}, "of_which_Kumagai_Oba_correction_eV": 0.175, "nearest_atoms": ["F 1.17 -0.03 -0.30", "La -1.17 0.03 0.30", "Si 2.46 -0.02 -1.31", "O -3.39 -0.01 -0.09", "O -1.07 -2.26 0.67", "O 3.51 -0.01 -0.11", "O -2.36 0.01 2.38", "O -1.09 2.46 0.61", "O -1.06 1.25 -1.82", "O 0.21 0.02 2.33", "O -1.07 -1.29 -1.78", "Zr 2.31 -0.02 1.91", "O 2.29 1.21 -2.31", "O 2.31 -1.24 -2.32", "O 2.19 -2.06 1.34", "O 2.18 2.03 1.34", "O -0.85 4.83 1.07", "O 0.08 6.55 2.21"], "next_state_found": {"method": "HSE06", "higher_by_eV": {"HSE06": 0.19}, "net_spin_μB": 1, "structure": "One F lies on a 3-fold site of O, with 1 Si at 1.65 Å, 1 La at 2.42 Å and 1 Zr at 2.49 Å. One La lies on an 8-fold site of Zr, with 7 O at 2.25 to 2.46 Å and 1 F at 2.42 Å. Those two atoms are 2.42 Å apart. Its largest moments, in μB, are 0.17 on O, 0.17 on O, 0.16 on O and 0.15 on O."}}, {"method": "HSE06", "charge": 0, "stable_for_fermi_levels_eV": [0.24, 5.7], "net_spin_μB": 0, "structure": "One F lies on a 3-fold site of O, with 1 Si at 1.64 Å, 1 La at 2.42 Å and 1 Zr at 2.47 Å. One La lies on an 8-fold site of Zr, with 7 O at 2.26 to 2.48 Å and 1 F at 2.42 Å. Those two atoms are 2.42 Å apart.", "energy_eV": {"HSE06": -2308.016}, "of_which_Kumagai_Oba_correction_eV": 0, "nearest_atoms": ["F 1.18 -0.01 -0.28", "La -1.18 0.01 0.28", "Si 2.47 0.00 -1.30", "O -3.41 0.01 -0.08", "O -1.06 -2.28 0.66", "O -1.04 2.29 0.67", "O 3.51 0.00 -0.11", "O -2.37 0.01 2.39", "O -1.06 1.29 -1.80", "O -1.07 -1.28 -1.80", "Zr 2.31 0.00 1.92", "O 0.22 0.00 2.33", "O 2.30 1.23 -2.30", "O 2.31 -1.23 -2.31", "O 2.19 -2.05 1.35", "O 2.20 2.05 1.35"], "next_state_found": {"method": "HSE06", "higher_by_eV": {"HSE06": 0.04}, "net_spin_μB": 0, "structure": "One F lies on a 3-fold site of O, with 1 Si at 1.66 Å, 1 Zr at 2.42 Å and 1 La at 2.56 Å. One La lies on an 8-fold site of Zr, with 7 O at 2.30 to 2.46 Å and 1 F at 2.56 Å. Those two atoms are 2.56 Å apart."}}, {"method": "HSE06", "charge": -1, "stable_for_fermi_levels_eV": null, "net_spin_μB": 1, "structure": "One F lies 0.30 Å from a 3-fold site of O, with 1 Si at 1.65 Å, 1 Zr at 2.39 Å and 1 La at 2.54 Å. One La lies on an 8-fold site of Zr, with 7 O at 2.32 to 2.48 Å and 1 F at 2.54 Å. Those two atoms are 2.54 Å apart. Its largest moments, in μB, are 0.72 on Zr.", "energy_eV": {"HSE06": -2301.966}, "of_which_Kumagai_Oba_correction_eV": 0.061}, {"method": "HSE06", "charge": -2, "stable_for_fermi_levels_eV": [5.7, 6.45], "net_spin_μB": 0, "structure": "One Si lies between the sites, with 3 O at 1.62 to 1.67 Å and 1 Si at 2.41 Å. One F lies on a 3-fold site of O, with 2 Zr at 2.00 to 2.34 Å and 2 O at 2.35 to 2.40 Å. One La lies on an 8-fold site of Zr, with 8 O at 2.32 to 2.52 Å and 1 Si at 2.93 Å. A 4-fold site of Si is empty, 1.01 Å from the Si, 1.84 Å from the F and 3.62 Å from the La.", "energy_eV": {"HSE06": -2296.621}, "of_which_Kumagai_Oba_correction_eV": 0.393, "nearest_atoms": ["Si 0.00 0.23 0.96", "F 0.01 -2.14 -0.59", "La 0.00 2.60 -0.93", "O -0.01 0.21 -0.66", "O 1.21 -0.61 1.72", "O -1.22 -0.60 1.73", "Zr 0.01 -4.10 -0.97", "O -2.29 2.63 -1.33", "O 2.29 2.62 -1.33", "O 0.00 4.90 -0.59", "Zr -0.01 -0.74 -2.47", "O -0.01 -2.83 -2.89", "Si 0.00 2.41 2.00", "O 0.00 3.90 -3.03", "O 0.00 1.31 -3.05", "O 1.38 2.85 1.17", "O -1.38 2.85 1.17", "O 0.00 1.38 3.33", "O -1.21 -4.03 0.97", "O 1.22 -4.04 0.98", "Zr -0.01 -0.73 3.63", "O 2.10 -0.74 -2.04", "O 2.09 -4.03 -1.37", "O -2.11 -0.74 -2.05", "O -2.08 -4.04 -1.37"], "next_state_found": {"method": "HSE06", "higher_by_eV": {"HSE06": 0.08}, "net_spin_μB": 0, "structure": "One Si lies between the sites, with 3 O at 1.64 to 1.67 Å and 1 Si at 2.31 Å. One F lies on a 3-fold site of O, with 1 Zr at 2.09 Å, 1 La at 2.29 Å, 4 O at 2.32 to 2.71 Å and 1 Si at 2.58 Å. One La lies on an 8-fold site of Zr, with 1 F at 2.29 Å and 7 O at 2.33 to 2.46 Å. A 4-fold site of Si is empty, 1.06 Å from the Si, 1.59 Å from the F and 3.62 Å from the La."}}], "search": {"charges_tried": [-4, -3, -2, -1, 0, 1, 2], "r2SCAN_relaxations_in_the_small_cell": 401, "r2SCAN_relaxations_in_the_main_cell": 42, "HSE06_relaxations": 31}, "host_crystal": {"lattice": "relaxed in r²SCAN", "primitive_cell_Å": ["3.3118 3.3118 2.9941", "-3.3118 -3.3118 2.9941", "3.3118 -3.3118 -2.9941"], "atoms_Å": ["Zr 0.0000 -1.6559 0.7485", "Zr 3.3118 -1.6559 2.2456", "Si 3.3118 -1.6559 -0.7485", "Si 0.0000 -1.6559 3.7426", "O 3.3118 -2.8747 -1.8211", "O 0.0000 -0.4371 4.8152", "O 1.2188 -1.6559 2.6700", "O 2.0930 -1.6559 0.3241", "O 0.0000 -3.7489 1.1729", "O 3.3118 0.4371 1.8211", "O -1.2188 -1.6559 2.6700", "O 4.5306 -1.6559 0.3241"], "static_permittivity_in_r2SCAN_xx_yy_zz": [12.6, 12.6, 11.9], "supercells": {"small": {"atoms": 96, "nearest_image_Å": 11.1}, "main": {"atoms": 180, "nearest_image_Å": 13.8, "matrix": [[-3, -2, -2], [2, 0, -1], [0, -1, 2]], "k_point": [0.23, -0.23, -0.25]}, "large": {"atoms": 360, "nearest_image_Å": 16}}}, "notes_on_the_results": {"notes_with_values_in_HSE06_unless_they_name_another_method": ["F_O–La_Zr(-2) has rearranged so that its parts' sites are 4.55 Å apart, against 2.14 Å for the nearest such sites, so its binding and levels aren't those of a plain pair on nearest sites. One on neighbouring sites was 0.08 eV higher.", "F_O–La_Zr(-2) has more of the host's atoms off their sites than at 0, so its further carriers may be held by the rearranged host as much as by the defect.", "F_O(-1) has more of the host's atoms off their sites than at +1, so its further carriers may be held by the rearranged host as much as by the defect.", "In HSE06 the host traps an electron by itself, 0.09 eV from the band's edge, so a further one that a defect holds no more than 0.05 eV deeper isn't counted."]}, "run_times": ["search of many r²SCAN relaxations, four at a time, in the small cell, 10 runs (96 atoms): 1,071 to 2,472 s each on 16 vCPUs (AMD EPYC).", "r²SCAN relaxation, in the main cell, 49 runs: 53 to 394 s each on 8 vCPUs (AMD EPYC, Intel Xeon).", "HSE06 band edges, in the primitive cell (12 atoms): 13 s on 32 vCPUs (AMD EPYC).", "r²SCAN band edges, in the primitive cell, 2 runs (12 atoms): 6 to 14 s each on 32 vCPUs (AMD EPYC).", "HSE06 relaxation, in the main cell, 32 runs: 6 to 43 s each on one H100.", "HSE06 relaxation, in the main cell, which ended unfinished, 2 runs: 45 to 49 s each on one H100.", "r²SCAN relaxation, in the large cell, 4 runs: 5 to 10 s each on one H100.", "PBE0 relaxation, in the main cell, 5 runs: 6 to 16 s each on one H100.", "PBE0 band edges, in the primitive cell (12 atoms): 22 s on 32 vCPUs (AMD EPYC)."]}